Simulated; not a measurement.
{"series": "Loss of NHtBu from MH3(NHtBu) as a radical, in the gas", "what_changes": "the central atom, M", "about": "These values are gathered from the members' own records, and the series may have further members that aren't given here. A pair of members is compared in the methods that have both. The methods disagree on it if two put it in opposite orders, each by more than any stated margin, and it's otherwise too close to tell if one is within that margin. Signs are counted likewise. A percentage is null where the mean size is within the margin. Agreement between methods doesn't show that they're right.", "quantities": [{"quantity": "the reaction's enthalpy at 298 K, in kJ/mol", "methods_and_checks": ["Single points, in Gaussian bases, on PBE0-D3(BJ) structures, with shared vibrational and spin–orbit terms. CCSD(T) is in a triple-zeta basis, with MP2's correction to quadruple zeta. A member may never have been made. The check that follows covers only the members that are marked as within it. On 36 measured main-group bond enthalpies (nearly all to H, halogens or alkyls, and none of them to Ga or In), ωB97M-V is off by a mean of 10 kJ/mol (3.1%), and passes the marks that were set beforehand."], "members": [{"member": "SiH3(NHtBu)", "ωB97M-V": 407.6, "PBE0-D3(BJ)": 384.0, "r²SCAN-D4": 370.1, "ωB97M(2)": 408.5, "CCSD(T)": 401.4}, {"member": "GeH3(NHtBu)", "ωB97M-V": 320.8, "PBE0-D3(BJ)": 310.7, "r²SCAN-D4": 296.8, "ωB97M(2)": 330.9, "CCSD(T)": 327.5}, {"member": "SnH3(NHtBu)", "ωB97M-V": 282.3, "PBE0-D3(BJ)": 270.3, "r²SCAN-D4": 257.4, "ωB97M(2)": 290.4, "CCSD(T)": 287.6}], "agreement": {"margin": 4.0, "all methods": {"on_each_member's_sign": {"agree": 3, "disagree": 0}, "on_each_pair's_order": {"agree": 3, "disagree": 0}}, "PBE0-D3(BJ) against ωB97M-V": {"on_each_member's_sign": {"agree": 3, "disagree": 0}, "on_each_pair's_order": {"agree": 3, "disagree": 0}, "mean_difference": -15.2, "mean_absolute_difference_as_percent_of_the_mean_size": 4.5, "mean_absolute_difference_in_changes_between_members_as_percent_of_their_mean_size": 10.8}, "r²SCAN-D4 against ωB97M-V": {"on_each_member's_sign": {"agree": 3, "disagree": 0}, "on_each_pair's_order": {"agree": 3, "disagree": 0}, "mean_difference": -28.8, "mean_absolute_difference_as_percent_of_the_mean_size": 8.5, "mean_absolute_difference_in_changes_between_members_as_percent_of_their_mean_size": 10.8}, "ωB97M(2) against ωB97M-V": {"on_each_member's_sign": {"agree": 3, "disagree": 0}, "on_each_pair's_order": {"agree": 3, "disagree": 0}, "mean_difference": 6.37, "mean_absolute_difference_as_percent_of_the_mean_size": 1.9, "mean_absolute_difference_in_changes_between_members_as_percent_of_their_mean_size": 7.3}, "CCSD(T) against ωB97M-V": {"on_each_member's_sign": {"agree": 3, "disagree": 0}, "on_each_pair's_order": {"agree": 3, "disagree": 0}, "mean_difference": 1.93, "mean_absolute_difference_as_percent_of_the_mean_size": 1.8, "mean_absolute_difference_in_changes_between_members_as_percent_of_their_mean_size": 10.3}}}, {"quantity": "the length of the bond that breaks, in Å", "methods_and_checks": ["Relaxed in PBE0-D3(BJ), in the DFT code. On 33 measured gas-phase bond lengths, PBE0-D3(BJ) is off by a mean of 0.009 Å (0.5%), and passes the marks that were set beforehand."], "members": [{"member": "SiH3(NHtBu)", "PBE0-D3(BJ)": 1.718}, {"member": "GeH3(NHtBu)", "PBE0-D3(BJ)": 1.835}, {"member": "SnH3(NHtBu)", "PBE0-D3(BJ)": 2.032}]}]}